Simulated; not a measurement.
{"formula": "ThNF", "space_group": "R-3m", "property": "point defect", "of": {"defect": "interstitial F"}, "method": {"name": "HSE06 supercell at one k-point, with the atoms held where r²SCAN left them after a search in PBEsol, and corrected for its size", "program": "VASP 6.6.1, with our DFT code for the band gap and the permittivities, and pydefect 0.10.1 for the correction"}, "notes": ["Charges from +1 to −1 were calculated, in a supercell of 66 atoms whose images lie 10.6 Å apart. There, at one mean-value k-point, away from Γ, VASP relaxed eight defect structures with PBEsol, and then, with r²SCAN, the best at each charge that the defect held. A relaxation stops, often at its first step in the second functional, once it is predicted to gain under 4 meV more in the first or 8 meV in the second, and that gain is counted. One that runs out of steps may have up to 50 meV left. The size correction (after Kumagai and Oba) uses a static permittivity of 16 to 20 by axis.", "Only its likeliest places were calculated, so a lower one may have been missed. Only the nearest neighbours are listed, so longer bonds may be left out.", "The remaining notes are on the crystal's structure and ground state.", "The gap in r²SCAN is typically 20 to 30% too narrow, by our tests."], "caution": "Some of these results are doubtful; see the notes after them.", "values": {"host_band_gap_eV": 3.29, "stable_charges": [0, -1], "transition_levels": [{"charges": "0/-1", "above_valence_band_eV": 0.04, "below_conduction_band_eV": 3.24, "kind": "shallow acceptor"}]}, "structure": {"cell": {"a": 4.008, "c": 20.323}, "sites": [["Th", "6c", 0, 0, 0.2387], ["N", "6c", 0, 0, 0.1223], ["F", "6c", 0, 0, 0.3681]], "relaxed_in": "r²SCAN", "starting_structure": "a calculated one from the Materials Project"}, "ground_state": {"method": "r²SCAN", "program": "our DFT code", "energy_above_hull_meV_per_atom": 0, "magnetic_order": "none"}, "notes_on_the_results": {"notes": ["VASP then ran HSE06 on two of the defect's structures and on the perfect cell, with the atoms held. Those are the states that were stable in r²SCAN or might become so, and the hybrid hasn't tested any other charge. The valence-band top is the perfect cell's highest level, moved by r²SCAN's step from its k-point to the true top, and the gap of 3.3 eV is HSE06's by our DFT code. These values leave out spin–orbit coupling, which narrows the ground state's gap by 0.02 eV.", "As the Fermi level rises through the gap, the defect's charge goes from 0 to −1. (0/−1) is shallow: no deeper state of its hole was found, and a hydrogen-like model with a calculated band mass of 1.1 free-electron masses binds it by roughly 0.043 eV. No positive state was found to be stable in the gap.", "Counting from the valence-band top, the study from r²SCAN's energies, in the same gap, has (0/−1) shallow, about 0.043 eV from the valence-band top by a hydrogen-like model.", "At a charge of −1, it has 6 N at 2.59 Å, 6 Th at 2.67 to 2.72 Å and 2 F at 2.67 to 2.73 Å.", "In HSE06 some of the charge is in a band at a charge of 0, so that state is left out.", "Much of the conduction-band bottom lies on Th, whose 5f levels r²SCAN misplaces, so the defect's levels are less sure than usual.", "These further numbers aren't settled. A state at a charge of 0 isn't counted, since some of the charge is in a band. If it is counted, then by HSE06's own states, at 0 and −1, (0/−1) lies 0.14 eV above the valence-band top. The energy of so spread a hole depends on the cell. At its one k-point, the perfect crystal's highest filled level lies 0.03 eV below the valence-band top, and the hole gains up to 0.13 eV by exchange with itself.", "A shallow level's depth isn't the hybrid's own, since the model takes its mass and permittivity from the study in r²SCAN. HSE06 often makes so wide a gap too narrow, by a few tenths of an eV or, in the widest, by over 2 eV, so levels may lie further from one edge or both than is given, and one just inside the true gap may be missed."], "on_the_method": {"known_error": "This sort of defect wasn't checked systematically, but donors' levels deeper than 0.1 eV were 0.3 eV from measured ones on average, and anion vacancies' 0.5 eV."}}, "run_times": {"this_property": ["Our DFT code, r²SCAN single point (6 atoms, 108 k-points): 3 s on 4 vCPUs (AMD EPYC).", "Our DFT code, HSE06 single point with band energies (6 atoms, 108 k-points, bands at 1 k-point): 15 s on 16 vCPUs (Intel Xeon).", "Our DFT code, r²SCAN single point with band energies (6 atoms, 196 k-points, bands at 4 k-points): 8 s on 4 vCPUs (Intel Xeon).", "Our DFT code, r²SCAN DFPT Γ-point phonons, permittivity and Born charges with their ground state (6 atoms, 196 k-points, further k-points of its own for the field's response): 20 s on 16 vCPUs (Intel Xeon).", "pydefect, finite-size charge corrections, 10 runs: 2 s each on 4 vCPUs, summing to 20 s.", "Its runs, timed or not, include those on the perfect crystal, and the semilocal search for the defect's structures."]}}